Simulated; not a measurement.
{"subject": "Diffusion of P in place of Si, with one Si vacancy, along the coincidence interface of C54 TiSi2(001) with Ta-terminated WC-type TaN(0001)", "series": ["Vacancies, alone or with a guest, diffusing along the coincidence interface of C54 TiSi2(001) with Ta-terminated WC-type TaN(0001), in which the moving element changes", "Diffusion of P in place of Si, with one Si vacancy, along interfaces of TiSi2 (C54), in which the liner or cap changes"], "method": "Plane-wave PAW r²SCAN, at a cutoff of 510 eV, with no spin–orbit coupling, zero-point energy, tunnelling or entropy. The periodic cell has 259 sites and one defect, 12.6 Å from its images. Its size is fixed, as are the atoms at its second interface, 13.0 Å away through the TiSi2 and 11.2 Å on the other side. The perfect crystal's cell has 96 sites, and meshes that are about as dense. A learned potential proposed the defect's forms and the hops between them, some of several atoms at once, from 4.5 Å into the TiSi2, where heights are negative, to 1.0 Å beyond the interface. The guest wasn't tried on the sites of the TaN or inside that, where it may lie lower. An optimiser of ours then relaxed on r²SCAN's forces the forms that might be lowest, and the forms and saddles of the lowest routes, aiming at 0.03 eV/Å, on 4 k-points and with a Gaussian smearing of 0.25 eV. Those runs had no spin. Hops in which atoms pass from site to site in a ring round the cell, or that take an antisite about half its width from the rest of the defect, were left out. Each relaxed hop was traced from end to end, in steps that move no atom by more than about 1 Å, so a short one may have no points but its ends and its top. No frequencies were calculated. Each energy is a single point on 19 k-points, with a search for lower electronic states, extrapolated from a smearing of 0.15 eV. There the program solves a few k-points and interpolates to the rest, and the search's trials take a coarser mesh. The other methods are such single points on r²SCAN's deciding structures, on 19 k-points, scaled to their own volume of TiSi2: PBEsol (480 eV, lengths × 0.996) and RPBE (480 eV, lengths × 1.0114). Lengths, charges and moments are r²SCAN's. A route is a chain of hops that carries P on without end, at least partly along the named direction, and its migration barrier is its highest point over that defect's lowest form. A guest and its vacancy or extra atom travel together, within about half the cell's width, so routes on which they part are left out. Of the host's atoms only Si was sent from site to site, so forms and routes with antisites weren't sought, though any that turned up count. They could raise or lower the barrier. Each migration barrier counts from the lowest state in its own cell, so where the interface binds the mover it can have a higher one than the crystal and still carry more.", "known_errors": "In random cases without a gap, a second search, twice as hard and on another potential, changed the easiest direction's value by 0.03 eV on average (2% of the mean value), and by over 0.1 eV in 4 of 32, and the other direction's by 0.02 eV on average (1% of the mean value), and by over 0.1 eV in 3 of 32. In tests, mostly of metals' grain boundaries, a new search in a cell of about twice the area changed the easiest direction's value by 0.15 eV on average (8% of the mean value), and by over 0.1 eV in 7 of 12, and the other direction's by 0.13 eV on average (6% of the mean value), and by over 0.1 eV in 3 of 11. One ordered boundary or interface at 0 K isn't a real one, which is more disordered and has many routes. ", "lab_check": "This sort missed its lab check, of activation energies along wires' interfaces. Differences between liners or caps were off by 0.39 eV, or 128% of their measured size. Real liners and caps are often amorphous, and ours are crystals.", "clean_interface": {"method": "r²SCAN", "surface_cells_of_wire_and_partner": [7, 19], "angle_between_their_shortest_lattice_vectors_deg": 4.2, "wire_strain_percent": 0, "partner_principal_strains_percent": [-1.2, -1.8], "wire_thickness_A": 13.0, "partner_thickness_A": 11.1, "wire_atoms_in_a_full_layer": 21, "wire_atoms_added_at_the_interface": 0, "wires_outer_layers": [{"atoms": 21, "spacing_from_the_partners_first_layer_A": 2.35}], "pairs_across_the_interface": {"Si-N": {"shortest_A": 3.7}, "Si-Ta": {"shortest_A": 2.55, "within_3.37_A": {"pairs_per_nm2": 26.2, "mean_A": 2.8}}, "Ti-N": {"shortest_A": 3.95}, "Ti-Ta": {"shortest_A": 2.62, "within_3.96_A": {"pairs_per_nm2": 21.8, "mean_A": 3.23}}}, "work_of_separation_J_m2": 4.22, "work_of_parting_one_layer_within_the_wire_J_m2": 2.88, "found_by": "learned potentials' searches over translations and the number of the wire's formula units, with the lowest forms relaxed in r²SCAN. The orientation and termination were chosen, and the interface was kept sharp."}, "doubts": ["Some of these results are doubtful; see the notes after them."], "in_the_perfect_crystal": [{"defect": "P in place of Si, with one Si vacancy", "searched": {"PET-MAD": {"starts": 48, "forms": 21, "paths": 62}, "r²SCAN": {"forms": 9, "paths": 7}}, "forms": [{"form": "A", "P": {"neighbours_A": {"Si": [2.48, 2.64, 2.84, 2.87], "Ti": [2.49, 2.51, 2.61, 2.71, 2.77]}, "next_atom_beyond_those_A": 3.18, "Voronoi_volume_A3": 15.2, "from_the_nearest_Si_site_A": 0.06, "Bader_charge_e": -1.21}, "emptiest_Si_site_before_it_was_emptied": {"neighbours_A": {"Si": [2.52, 2.52, 2.67, 2.79, 2.79, 3.19, 3.19, 3.19, 3.19], "Ti": [2.55, 2.55, 2.74, 2.74, 2.78]}, "next_atom_beyond_those_A": 4.18, "Voronoi_volume_A3": 13.9}, "nearest_atom_to_that_site_now_A": 2.48, "P_to_that_A": 2.54, "over_the_lowest_form_eV": {"r²SCAN": 0.0}}, {"form": "B", "P": {"neighbours_A": {"Si": [2.47, 2.6, 2.73, 2.92], "Ti": [2.48, 2.51, 2.65, 2.7, 2.8]}, "next_atom_beyond_those_A": 3.16, "Voronoi_volume_A3": 14.8, "from_the_nearest_Si_site_A": 0.11, "Bader_charge_e": -1.24}, "emptiest_Si_site_before_it_was_emptied": {"neighbours_A": {"Si": [2.52, 2.52, 2.67, 2.79, 2.79, 3.19, 3.19, 3.19, 3.19], "Ti": [2.55, 2.55, 2.74, 2.74, 2.78]}, "next_atom_beyond_those_A": 4.18, "Voronoi_volume_A3": 13.9}, "nearest_atom_to_that_site_now_A": 2.52, "P_to_that_A": 2.69, "over_the_lowest_form_eV": {"r²SCAN": 0.01}}, {"form": "C", "P": {"neighbours_A": {"Si": [2.29, 2.29], "Ti": [2.48, 2.48, 2.54, 2.82, 2.84]}, "next_atom_beyond_those_A": 3.6, "Voronoi_volume_A3": 16.4, "from_the_nearest_Si_site_A": 1.47, "Bader_charge_e": -1.69}, "emptiest_Si_site_before_it_was_emptied": {"neighbours_A": {"Si": [2.52, 2.52, 2.67, 2.79, 2.79, 3.19, 3.19, 3.19, 3.19], "Ti": [2.55, 2.55, 2.74, 2.74, 2.78]}, "next_atom_beyond_those_A": 4.18, "Voronoi_volume_A3": 13.9}, "nearest_atom_to_that_site_now_A": 1.5, "P_to_that_A": 1.5, "over_the_lowest_form_eV": {"r²SCAN": 0.2}}, {"form": "D", "P": {"neighbours_A": {"Ti": [2.5, 2.5, 2.67, 2.67, 2.74], "Si": [2.53, 2.54, 2.64, 2.89, 2.89, 3.19, 3.2, 3.25, 3.25]}, "next_atom_beyond_those_A": 4.13, "Voronoi_volume_A3": 13.8, "from_the_nearest_Si_site_A": 0.06, "Bader_charge_e": -1.18}, "emptiest_Si_site_before_it_was_emptied": {"neighbours_A": {"Si": [2.52, 2.52, 2.67, 2.79, 2.79, 3.19, 3.19, 3.19, 3.19], "Ti": [2.55, 2.55, 2.74, 2.74, 2.78]}, "next_atom_beyond_those_A": 4.18, "Voronoi_volume_A3": 13.9}, "nearest_atom_to_that_site_now_A": 2.52, "P_to_that_A": 5.61, "over_the_lowest_form_eV": {"r²SCAN": 0.26}}, {"form": "E", "P": {"neighbours_A": {"Ti": [2.49, 2.5, 2.67, 2.7, 2.75], "Si": [2.53, 2.55, 2.66, 2.88, 2.93]}, "next_atom_beyond_those_A": 3.21, "Voronoi_volume_A3": 13.9, "from_the_nearest_Si_site_A": 0.03, "Bader_charge_e": -1.17}, "emptiest_Si_site_before_it_was_emptied": {"neighbours_A": {"Si": [2.52, 2.52, 2.67, 2.79, 2.79, 3.19, 3.19, 3.19, 3.19], "Ti": [2.55, 2.55, 2.74, 2.74, 2.78]}, "next_atom_beyond_those_A": 4.18, "Voronoi_volume_A3": 13.9}, "nearest_atom_to_that_site_now_A": 2.5, "P_to_that_A": 4.78, "over_the_lowest_form_eV": {"r²SCAN": 0.26}}], "main_hops": [{"hop": 1, "between_forms": ["B", "C"], "atoms_that_move_A": [["P", 1.37]], "P_at_the_top": {"neighbours_A": {"Si": [2.31, 2.56], "Ti": [2.47, 2.49, 2.54, 2.55]}, "next_atom_beyond_those_A": 3.2, "Voronoi_volume_A3": 16.1, "Bader_charge_e": -1.35}, "top_over_its_two_ends_eV": {"r²SCAN": [0.32, 0.13]}, "top_over_the_lowest_form_eV": {"r²SCAN": 0.33}}, {"hop": 2, "between_forms": ["E", "D"], "atoms_that_move_A": [["Si", 2.61]], "Si_at_the_top": {"neighbours_A": {"Si": [2.3, 2.42], "Ti": [2.51, 2.52, 2.57, 2.71]}, "next_atom_beyond_those_A": 3.19, "Voronoi_volume_A3": 16.7, "Bader_charge_e": -0.74}, "top_over_its_two_ends_eV": {"r²SCAN": [0.35, 0.36]}, "top_over_the_lowest_form_eV": {"r²SCAN": 0.61}}], "lowest_route_in_any_direction": {"hops_in_a_repeat": 12, "repeat_A": 4.78, "highest_hop": 2, "migration_barrier_eV": {"r²SCAN": 0.61, "PBEsol": 0.67, "RPBE": 0.6}}}], "at_the_interface": [{"defect": "P in place of Si, with one Si vacancy", "searched": {"PET-MAD": {"starts": 292, "forms": 341, "paths": 422}, "r²SCAN": {"forms": 47, "paths": 26, "further_tops_looked_at": 13}}, "forms": [{"form": "A", "P": {"height_A": -1.5, "neighbours_A": {"Si": [2.36], "Ti": [2.4, 2.41, 2.44, 2.46], "Ta": [2.54]}, "next_atom_beyond_those_A": 2.96, "Voronoi_volume_A3": 14.1, "from_the_nearest_Si_site_A": 0.03, "Bader_charge_e": -1.47, "moment_muB": 0.0}, "emptiest_Si_site_before_it_was_emptied": {"height_A": -1.49, "neighbours_A": {"Si": [2.37, 2.63, 2.67, 2.97, 2.98, 3.11], "Ti": [2.42, 2.7, 2.7, 2.7], "Ta": [2.55]}, "next_atom_beyond_those_A": 3.83, "Voronoi_volume_A3": 14.1}, "nearest_atom_to_that_site_now_A": 1.94, "P_to_that_A": 5.35, "host_atoms_well_off_their_sites": 4, "over_the_lowest_form_eV": {"r²SCAN": 0.0}}], "main_hops": [], "lowest_route_along_[110]": "None was finished.", "lowest_route_along_the_normal_to_[110]": "None was finished."}], "no_result": "These searches give no migration barrier along the interface.", "notes_on_the_results": {"doubts": ["For P in place of Si, with one Si vacancy, at the interface: in r²SCAN, the cell without the defect is magnetic, which may be an artefact."]}, "run_times": ["search for forms and paths on the learned potential PET-MAD (258 atoms): 18,294 s on 16 vCPUs (AMD EPYC 9755).", "r²SCAN relaxations of forms, paths and saddles in the DFT code, 31 runs (258 atoms): 35 to 452 s each on one H100.", "force constants on the learned potential PET-MAD, from which DFT's optimiser starts, 27 runs (258 atoms): 89 to 630 s each on 8 vCPUs (AMD EPYC 9755).", "search for forms and paths on the learned potential PET-MAD, 16 runs (95 to 258 atoms): 1 to 3,247 s each on 8 vCPUs (AMD EPYC 9755, Intel Xeon).", "r²SCAN single point, with a search for lower electronic states, in the DFT code (258 atoms): 168 s on one H100.", "PBEsol stresses of the perfect crystal, for its lattice, in the DFT code (6 atoms): 76 s on 16 vCPUs (AMD EPYC).", "PBEsol single point, with a search for lower electronic states, in the DFT code (258 atoms): 58 s on one H100.", "RPBE stresses of the perfect crystal, for its lattice, in the DFT code (6 atoms): 59 s on 16 vCPUs (AMD EPYC).", "RPBE single point, with a search for lower electronic states, in the DFT code (258 atoms): 70 s on one H100.", "r²SCAN single point, with a search for lower electronic states, in the DFT code (259 atoms): 185 s on one H200.", "PBEsol single point, with a search for lower electronic states, in the DFT code (259 atoms): 52 s on one H200.", "RPBE single point, with a search for lower electronic states, in the DFT code (259 atoms): 74 s on one H200.", "r²SCAN relaxations of forms, paths and saddles in the DFT code, 13 runs (95 atoms): 241 to 841 s each on 8 vCPUs (AMD EPYC 9755).", "r²SCAN single point, with a search for lower electronic states, in the DFT code, 8 runs (95 to 96 atoms): 461 to 873 s each on 8 vCPUs (AMD EPYC, AMD EPYC 9755).", "PBEsol single point, with a search for lower electronic states, in the DFT code, 4 runs (95 to 96 atoms): 241 to 400 s each on 8 vCPUs (AMD EPYC, AMD EPYC 9755).", "RPBE single point, with a search for lower electronic states, in the DFT code, 4 runs (95 to 96 atoms): 206 to 449 s each on 8 vCPUs (AMD EPYC, AMD EPYC 9755)."]}